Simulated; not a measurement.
{"material": "W(110) on Ta-ended Ta₂B(001) (CuAl₂ structure)", "family": "metal films on borides", "design": {"metal": "W(110)", "substrate": "Ta2B(001):Ta"}, "interface": "W(110) on Ta-ended Ta₂B(001) (CuAl₂ structure)", "metal_structure": "bcc", "model": "A clean film on a clean face, at 0 K. It is strained to a common cell with at least six of its atoms to a layer, and never to a smaller one or a multiple of that, even where the two lattices match, so it usually meets the face at many different sites. The work of adhesion is the work to part them, or twice the metal's surface energy if that is less. The contact angle follows from it by the Young–Dupré equation.", "method": "r²SCAN+rVV10 with PAW at 450 eV, in the DFT code. The learned potential PET-MAD searched for the face's reconstruction and the film's placing, and DFT relaxed the lowest that it found, with the ceramic's lower half held and the film's outer layers rigid. There is no dipole correction. Each material's crystal and surface energy, and an insulator's band edges, were calculated once beforehand, and aren't among this design's timed runs.", "check_against_measurements": {"summary": "The work of adhesion was compared with published wetting, mostly read at second hand (Samsonov 1973, Passerone 2006 and 2007, and others). Nearly all is of liquid drops, whose works were divided by 0.78, the median ratio of the liquids' measured tensions to the calculated surface energies. On 18 pairs, changes were 1.21 J/m² off, against 1.36 for predicting none. All 18 were calculated to wet fully, though 13 were measured at over 90°, perhaps on oxidised faces. Each value is then twice the metal's surface energy, whatever the substrate. With one disputed pair, Cu on TiB₂, the method is no better than predicting no change. The height is unchecked. Those pairs are all on TiB₂, ZrB₂ and HfB₂, so the other borides are unchecked, as are films of Sb, Bi and compounds.", "properties": {"work of adhesion": {"bar": "missed, with an error in a change of 1.21 J/m² where at most 0.45 was allowed, and 55% of signs right where 80% were needed", "least_change_taken_as_resolved": "1.3 J/m²"}}}, "warnings": ["This face's ending names its highest atoms, or an ionic crystal's highest cation, which needn't make up its whole outer plane."], "work_of_adhesion_J_per_m2": 5.79, "work_to_part_J_per_m2": 5.79, "work_to_part_before_sides_relax_J_per_m2": 6.26, "work_to_part_by_PET_MAD_J_per_m2": 5.41, "given_back_as_sides_relax_J_per_m2": {"film": 0.08, "ceramic": 0.39}, "contact_angle_degrees": 61, "metal_surface_energy_J_per_m2": 3.91, "ceramic_surface_energy_mean_of_both_faces_J_per_m2": 3.34, "first_layer_above_highest_ceramic_atom_angstrom": 2.31, "first_layer_to_nearest_ceramic_atom": {"W–Ta": {"least_angstrom": 2.67, "mean_angstrom": 2.8, "film_atoms": 9, "film_atoms_near_the_least": 8, "near_means_within_angstrom": 0.35}, "W–B": {"least_angstrom": 3.58, "mean_angstrom": 3.97, "film_atoms": 9, "film_atoms_near_the_least": 3, "near_means_within_angstrom": 0.35}}, "in_the_top_angstrom_of_a_cell_of_the_bare_face": "4 Ta", "area_angstrom2": 66.7, "film_principal_strains": [0.0548, -0.0056], "angle_as_laid_between_film_shortest_in_plane_bond_and_face_shortest_repeat_degrees": 26.6, "k_mesh": [3, 3, 1], "crystals": ["Ta₂B is indexed in I4/mcm, with a = 5.775 Å, c = 4.853 Å, as DFT relaxed it. It started from the Crystallography Open Database's entry 1511330, which PET-MAD relaxed first."], "structure_relaxed_by_PET_MAD": {"cell_angstrom": [[5.775, 5.775, 0.0], [-5.775, 5.775, 0.0], [0.0, 0.0, 27.952]], "elements": ["Ta", "Ta", "Ta", "Ta", "Ta", "Ta", "Ta", "Ta", "B", "B", "B", "B", "Ta", "Ta", "Ta", "Ta", "Ta", "Ta", "Ta", "Ta", "B", "B", "B", "B", "Ta", "Ta", "Ta", "Ta", "Ta", "Ta", "Ta", "Ta", "B", "B", "B", "B", "Ta", "Ta", "Ta", "Ta", "Ta", "Ta", "Ta", "Ta", "B", "B", "B", "B", "W", "W", "W", "W", "W", "W", "W", "W", "W", "W", "W", "W", "W", "W", "W", "W", "W", "W", "W", "W", "W", "W", "W", "W", "W", "W", "W", "W", "W", "W", "W", "W", "W", "W", "W", "W"], "positions_angstrom": [[-0.786, 4.145, 13.503], [-0.969, 9.613, 13.474], [0.774, 7.395, 13.508], [0.966, 1.947, 13.474], [-3.863, 4.472, 13.527], [2.101, 4.879, 13.437], [3.867, 7.06, 13.526], [-2.11, 6.666, 13.436], [-2.881, 2.887, 12.113], [-2.887, 8.661, 12.229], [-0.001, 11.552, 12.254], [-0.003, 5.773, 11.959], [1.956, 6.751, 11.001], [-3.854, 6.725, 11.032], [-0.938, 1.934, 11.005], [-0.989, 7.73, 11.022], [-1.96, 4.801, 10.997], [3.852, 4.825, 11.033], [0.938, 9.617, 11.006], [0.989, 3.82, 11.022], [-0.0, -0.002, 9.847], [0.001, 5.774, 9.981], [-2.888, 2.887, 9.853], [2.887, 2.887, 9.841], [-0.963, 3.85, 8.572], [-0.963, 9.626, 8.572], [0.963, 7.7, 8.572], [0.963, 1.925, 8.572], [-3.85, 4.812, 8.572], [1.925, 4.812, 8.572], [3.85, 6.738, 8.572], [-1.925, 6.738, 8.572], [-2.888, 2.888, 7.351], [2.888, 2.888, 7.351], [5.775, 5.775, 7.35], [-0.0, 5.775, 7.35], [1.92, 6.743, 6.147], [-3.856, 6.743, 6.147], [-0.968, 1.92, 6.148], [-0.968, 7.695, 6.148], [-1.92, 4.808, 6.148], [3.855, 4.808, 6.148], [0.967, 9.63, 6.148], [0.967, 3.854, 6.148], [-0.0, 11.55, 5.5], [-0.0, 5.774, 5.5], [-2.888, 2.888, 5.5], [2.887, 2.888, 5.5], [-0.386, 13.734, 15.86], [-1.692, 11.152, 15.838], [2.884, 14.433, 15.759], [-2.253, 15.737, 15.819], [-3.532, 13.13, 15.821], [0.885, 16.291, 15.806], [1.68, 11.94, 15.835], [-5.402, 15.134, 15.862], [-0.895, 18.348, 15.806], [1.278, 14.109, 18.023], [-0.006, 11.546, 18.037], [-1.292, 8.982, 18.022], [-0.651, 16.036, 18.015], [-1.941, 13.457, 18.023], [-3.231, 10.887, 18.021], [-2.558, 17.978, 18.02], [-3.848, 15.408, 18.024], [-5.138, 12.829, 18.015], [-0.329, 13.792, 20.217], [-1.612, 11.226, 20.217], [2.88, 14.434, 20.217], [-2.254, 15.718, 20.217], [-3.537, 13.151, 20.217], [0.955, 16.359, 20.217], [1.596, 11.867, 20.217], [-5.462, 15.076, 20.217], [-0.97, 18.284, 20.217], [1.276, 14.113, 22.452], [-0.008, 11.546, 22.452], [-1.291, 8.98, 22.452], [-0.649, 16.038, 22.452], [-1.933, 13.472, 22.452], [-3.216, 10.905, 22.452], [-2.574, 17.963, 22.452], [-3.858, 15.397, 22.452], [-5.141, 12.83, 22.452]]}, "structure_relaxed_by_DFT": {"cell_angstrom": [[5.775, 5.775, 0.0], [-5.775, 5.775, 0.0], [0.0, 0.0, 27.952]], "elements": ["Ta", "Ta", "Ta", "Ta", "Ta", "Ta", "Ta", "Ta", "B", "B", "B", "B", "Ta", "Ta", "Ta", "Ta", "Ta", "Ta", "Ta", "Ta", "B", "B", "B", "B", "Ta", "Ta", "Ta", "Ta", "Ta", "Ta", "Ta", "Ta", "B", "B", "B", "B", "Ta", "Ta", "Ta", "Ta", "Ta", "Ta", "Ta", "Ta", "B", "B", "B", "B", "W", "W", "W", "W", "W", "W", "W", "W", "W", "W", "W", "W", "W", "W", "W", "W", "W", "W", "W", "W", "W", "W", "W", "W", "W", "W", "W", "W", "W", "W", "W", "W", "W", "W", "W", "W"], "positions_angstrom": [[-0.8, 4.134, 13.441], [-0.983, 9.583, 13.447], [0.797, 7.415, 13.443], [0.984, 1.97, 13.447], [-3.9, 4.526, 13.481], [2.11, 4.889, 13.391], [3.9, 7.022, 13.482], [-2.112, 6.66, 13.39], [-2.886, 2.888, 12.115], [-2.888, 8.663, 12.181], [-0.0, 11.551, 12.302], [-0.0, 5.775, 11.959], [1.958, 6.743, 10.962], [-3.857, 6.726, 11.01], [-0.934, 1.922, 10.982], [-0.977, 7.732, 10.99], [-1.958, 4.808, 10.961], [3.856, 4.824, 11.01], [0.935, 9.628, 10.982], [0.978, 3.819, 10.99], [-0.0, 0.0, 9.75], [0.0, 5.775, 9.916], [-2.888, 2.888, 9.816], [2.888, 2.888, 9.78], [-0.963, 3.85, 8.572], [-0.963, 9.626, 8.572], [0.963, 7.7, 8.572], [0.963, 1.925, 8.572], [-3.85, 4.812, 8.572], [1.925, 4.812, 8.572], [3.85, 6.738, 8.572], [-1.925, 6.738, 8.572], [-2.888, 2.888, 7.351], [2.888, 2.888, 7.351], [5.775, 5.775, 7.35], [-0.0, 5.775, 7.35], [1.92, 6.743, 6.147], [-3.856, 6.743, 6.147], [-0.968, 1.92, 6.148], [-0.968, 7.695, 6.148], [-1.92, 4.808, 6.148], [3.855, 4.808, 6.148], [0.967, 9.63, 6.148], [0.967, 3.854, 6.148], [-0.0, 11.55, 5.5], [-0.0, 5.774, 5.5], [-2.888, 2.888, 5.5], [2.887, 2.888, 5.5], [-0.375, 13.761, 15.845], [-1.651, 11.169, 15.801], [2.885, 14.436, 15.757], [-2.256, 15.724, 15.788], [-3.524, 13.148, 15.789], [0.894, 16.305, 15.77], [1.644, 11.927, 15.8], [-5.405, 15.111, 15.846], [-0.899, 18.342, 15.771], [1.286, 14.119, 17.974], [-0.003, 11.548, 17.999], [-1.292, 8.977, 17.975], [-0.651, 16.043, 17.968], [-1.938, 13.462, 17.983], [-3.218, 10.896, 17.964], [-2.563, 17.976, 17.963], [-3.843, 15.41, 17.983], [-5.13, 12.828, 17.968], [-0.324, 13.794, 20.168], [-1.607, 11.227, 20.168], [2.885, 14.436, 20.168], [-2.249, 15.719, 20.168], [-3.532, 13.152, 20.168], [0.96, 16.361, 20.168], [1.601, 11.869, 20.168], [-5.457, 15.077, 20.168], [-0.965, 18.286, 20.168], [1.28, 14.115, 22.403], [-0.003, 11.548, 22.403], [-1.286, 8.981, 22.403], [-0.644, 16.04, 22.403], [-1.928, 13.473, 22.403], [-3.211, 10.906, 22.403], [-2.57, 17.965, 22.403], [-3.853, 15.398, 22.403], [-5.136, 12.831, 22.403]]}, "run_times": ["search of a film's placings with PET-MAD (84 atoms): 67 s on 16 vCPUs (AMD EPYC).", "r²SCAN+rVV10 relaxation of a slab, 5 runs (36 to 84 atoms): 28 to 549 s each on 16 vCPUs (AMD EPYC, Intel Xeon)."]}